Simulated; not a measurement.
{"formula": "Dy2Al3Ge4", "space_group": "Cmce", "property": "Bader charges", "method": {"name": "r²SCAN, with Bader's analysis of the density", "program": "our DFT code", "known_error": "In our tests on ten compounds of lanthanides with 4f in the core, our DFT code's charge on the lanthanide was 0.03 to 0.08 e higher than VASP's, and no other element's differed by more."}, "notes": ["Sites are numbered by element in the order of the structure's list, and are given only where an element's atoms differ by 0.05 e or more.", "A Bader charge is not an oxidation state: in a salt it's usually smaller, and in an alloy it also counts how the atoms share the space.", "Our own script averages the atoms' charges, and gives any maximum of the density on a bond between two like atoms of a non-metal or metalloid to those atoms.", "Electrons between the atoms, as in an electride, count as an atom's unless the density has a maximum there.", "The remaining notes are on the crystal's structure and ground state.", "Dy is calculated as trivalent, with its 4f electrons held in the core, so their moment and levels are left out. Its PAW file is pslibrary's, regenerated with an added f projector that was set by agreement with VASP."], "values": {"mean_charges_e": {"Dy": 1.53, "Al": 1.5, "Ge": -1.89}, "charges_of_unlike_sites_e": {"Al1": 1.67, "Al2": 1.41, "Ge1": -1.77, "Ge2": -2.01}, "mean_basin_volumes_Å3": {"Dy": 17.1, "Al": 9.3, "Ge": 27.4}}, "structure": {"cell": {"a": 6.012, "b": 14.626, "c": 7.819}, "sites": [["Dy", "8f", 0, 0.1144, 0.4191], ["Al", "4a", 0, 0, 0], ["Al", "8e", 0.25, 0.2845, 0.25], ["Ge", "8e", 0.25, 0.4556, 0.25], ["Ge", "8f", 0, 0.1866, 0.0547]], "relaxed_in": "r²SCAN", "starting_structure": "a calculated one from the Materials Project"}, "ground_state": {"method": "r²SCAN", "program": "our DFT code", "energy_above_hull_meV_per_atom": 55, "magnetic_order_without_4f_moments": "none"}, "run_times": {"this_property": ["Our DFT code, r²SCAN single point with Bader charges (18 atoms, 300 k-points): 37 s on 16 vCPUs (AMD EPYC)."]}}